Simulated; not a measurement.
{"formula": "Ag2HgGeS4", "space_group": "I-42m", "property": "second-order optical susceptibility", "method": {"name": "r²SCAN perturbation theory to third order, for the electrons at low frequency with the ions held", "program": "The DFT code, with our own scripts for the figures over directions", "known_error": "The error of these figures isn't known, since our tests against measurement counted no such run."}, "notes": ["The response has local fields but no excitons, and keeps r²SCAN's own gap, which is about 0.5 eV on its k-mesh, though a mesh can miss the band edges.", "A direction in square brackets is a lattice vector's.", "The values leave out spin–orbit coupling.", "The remaining notes are on the crystal's structure and ground state.", "r²SCAN puts Cu's and Ag's filled d levels too high, so such a compound's gap is typically 0.6 to 1.1 eV too narrow, and can close."], "caution": "Some of these results are doubtful; see the notes after them.", "values": {"powder_d_pm_per_V": null, "largest_d_with_pump_and_harmonic_polarised_alike_pm_per_V": null}, "structure": {"cell": {"a": 5.627, "c": 11.701}, "sites": [["Ag", "4d", 0, 0.5, 0.25], ["Hg", "2a", 0, 0, 0], ["Ge", "2b", 0, 0, 0.5], ["S", "8i", 0.2232, 0.2232, 0.3837]], "relaxed_in": "r²SCAN", "starting_structure": "a calculated one from the Alexandria database"}, "ground_state": {"method": "r²SCAN", "program": "dft", "energy_above_hull_meV_per_atom": 11, "magnetic_order": "none"}, "notes_on_the_results": {"notes": ["This run failed a check, so its figures are only in these notes, as calculated, and aren't given as values. In r²SCAN the least direct gap is only 0.55 eV, under our limit of 0.7 eV, below which a response of third order depends strongly on the gap, and may not be converged.", "d = χ⁽²⁾/2 in pm/V, with x, y and z along a, b and c: d₁₄ = −31.1, and symmetry gives the rest.", "Kurtz and Perry's root mean square over orientations, as for a powder, is 26.3 pm/V. With the pump and its harmonic polarised alike, d reaches 35.9 pm/V, along [221].", "The electrons' refractive index at low frequency is 2.829 for light polarised across c and 2.757 along it. Miller's ratio, the powder's d over the cube of the mean susceptibility of 6.87, is 0.081 pm/V. The run bounds its own numerical error at 0.02 pm/V in an entry of d.", "The remaining notes are on the crystal's structure and ground state.", "The crystal lies 11 meV per atom above another structure of this formula, one from the Materials Project in space group Pc."]}, "run_times": {"this_property": ["r²SCAN DFPT Raman tensors and χ⁽²⁾ with their ground state (8 atoms, 4×4×4 k-mesh, 8×8×8 k-mesh for the density and further k-points of its own for the field's response): 4.7 min on 16 vCPUs (AMD EPYC)."]}}